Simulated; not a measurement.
{"formula": "LaCo2Ga5", "space_group": "Immm", "property": "relaxed structure and formation energy", "method": {"name": "r²SCAN", "program": "dft", "known_error": "On magnetic metals in our tests, it missed measured formation enthalpies by 0.08 eV per atom and volumes by 2% on average. Its competing phases and elements may have used any of our builds. Put on one zero, their energies agreed within 0.13 meV per atom in nine of ten, but about one magnetic run in fifty ended in another state."}, "notes": ["A learned potential took the relaxation's first steps, and DFT finished it. No distortion of lower symmetry was looked for, except any that an order of spins or orbitals brings, so the crystal may be unstable against one.", "The hull is built from a list of measured and predicted phases of these elements, in the same method. Most of those were relaxed by a learned potential and then loosely by DFT, which in a few left the potential's cell as it was.", "In our tests the cohesive energies of 22 transition metals missed by 0.4 eV per atom on average, and a compound carries its elements' errors in proportion.", "The states at the Fermi level are averaged over about 0.1 eV.", "A label such as Ga1 counts that element's sites, in the structure's order.", "The formation energy is relative to double hcp La, ferromagnetic fcc Co (lower in r²SCAN than its usual form) and α-Ga.", "Our list of phases has no other structure of this formula, so none was compared.", "r²SCAN puts the magnetic metals Cr, Fe and Co too low in energy beside many of their compounds, so one that has been made can seem unstable, most of all where that element is among its competing phases. In our tests, the formation energies of CoSb, Co₂P, Zr₂Co, HfCo₂, FeGe, FeSi and Cr₃Si lay about 0.1 to 0.2 eV per atom above measured ones, but those of Pt's alloys with Cr or Fe (CrPt₃, FePt, FePt₃ and Fe₃Pt) lay about as far below."], "caution": "Some of these results are doubtful; see the notes after them.", "values": {"formation_energy_eV_per_atom": -0.413, "energy_above_hull_meV_per_atom": 25, "cohesive_energy_eV_per_atom": 3.86, "band_gap_eV": 0.0, "states_at_fermi_level_per_eV_per_atom": 0.49, "unenhanced_sommerfeld_coefficient_mJ_per_K2_per_mol_of_atoms": 1.16, "density_g_per_cm3": 7.48, "volume_Å3_per_atom": 16.8, "magnetic_order": "antiferromagnetic", "kind_of_order_is_decided_in_this_method": false, "net_moment_μB_per_formula_unit": 0.0, "dimensions_of_bonding": 3, "is_polar": false, "nearest_neighbours_Å": {"Co–Ga": 2.26, "La–Ga": 3.31}, "neighbours": {"La": "14 Ga (8 at 3.31, 2 at 3.42 and 4 at 3.57 Å), 4 Co at 3.32 Å and 2 La at 4.01 Å", "Co": "7 Ga (1 at 2.26, 2 at 2.35 and 4 at 2.49 Å) and 2 La at 3.32 Å", "Ga1": "2 Co at 2.26 Å (180° apart), 8 Ga at 2.88 Å and 2 La at 3.42 Å", "Ga2": "3 Co (1 at 2.35 and 2 at 2.49 Å), 6 Ga at 2.63 to 3.18 Å and 3 La (2 at 3.31 and 1 at 3.57 Å)"}, "shortest_distances_of_other_pairs_Å": {"Co–Co": 3.98}, "lowest_mixture_of_other_formulas": [{"formula": "La3Ga8", "space_group": "Immm", "share_of_atoms": 0.458, "formation_energy_eV_per_atom": -0.727, "structure_is_from": "Alexandria"}, {"formula": "CoGa", "space_group": "Pm-3m", "share_of_atoms": 0.417, "formation_energy_eV_per_atom": -0.189, "structure_is_from": "the Materials Project"}, {"formula": "CoGa2", "space_group": "P4/mmm", "share_of_atoms": 0.125, "formation_energy_eV_per_atom": -0.204, "structure_is_by_analogy": true}], "energy_above_that_mixture_meV_per_atom": 25}, "structure": {"cell": {"a": 4.007, "b": 6.835, "c": 9.815}, "sites": [["La", "2a", 0, 0, 0], ["Co", "4j", 0.5, 0, 0.2702], ["Ga", "2d", 0.5, 0, 0.5], ["Ga", "8l", 0, 0.1927, 0.3382]], "relaxed_in": "r²SCAN", "before_relaxation": {"source": "a calculated one, made by putting other elements into a structure from the Materials Project or the Crystallography Open Database and relaxing it with the learned potential PET-OMat", "space_group": "Immm", "cell": {"a": 4.023, "b": 6.898, "c": 9.971}, "sites": [["La", "2a", 0, 0, 0], ["Co", "4j", 0.5, 0, 0.271], ["Ga", "2d", 0.5, 0, 0.5], ["Ga", "8l", 0, 0.1954, 0.3416]]}}, "notes_on_the_results": {"notes": ["The relaxed crystal is itself among the listed phases, one from Alexandria.", "The magnetic order is undecided, since the lowest states are too close to rank with confidence. Only some starts reach its moments, and DFT often gives such a metal moments that the real one lacks, so this one's may not be real."]}, "run_times": {"relaxation_and_ground_state": ["r²SCAN single point, 10 runs (8 atoms): from 8 s (300 k-points, light settings) to 31 s (288 k-points, spin-polarised, light settings) on 4 vCPUs (AMD EPYC), summing to 3.0 min.", "r²SCAN single point, 9 runs (16 atoms, spin-polarised): from 11 s (144 k-points, light settings) to 40 s (360 k-points) on 16 vCPUs (AMD EPYC), summing to 2.6 min.", "r²SCAN relaxation (8 atoms, 288 k-points, 6 steps): 12 s on 16 vCPUs (AMD EPYC).", "r²SCAN single point with band energies (16 atoms, 360 k-points, bands at 241 k-points, spin-polarised): 82 s on 16 vCPUs (AMD EPYC).", "Together these used 78 vCPU-minutes."]}}